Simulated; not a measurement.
{"formula": "YMo2F11", "space_group": "Ibam", "property": "altermagnetism and spin splitting", "method": {"name": "r²SCAN+U (U = 2.7 eV on Mo)", "program": "dft", "known_error": "Its classing of a given order agreed with a second analysis for all 137 antiferromagnets in our tests, so it is as sure as the calculated order and structure."}, "notes": ["The remaining notes are on the crystal's structure and ground state.", "The gap in r²SCAN+U may be too narrow, but a U on Mo or W can also open a gap in a crystal that is really a metal.", "r²SCAN+U can choose the wrong magnetic order, or give one to a crystal that really has none."], "structure": {"cell": {"a": 7.542, "b": 9.705, "c": 10.578}, "sites": [["Y", "4a", 0, 0, 0.25], ["Mo", "8j", 0.1392, 0.3193, 0], ["F", "4d", 0.5, 0, 0], ["F", "8j", 0.1325, 0.7164, 0], ["F", "16k", 0.0959, 0.185, 0.1395], ["F", "16k", 0.2341, 0.0708, 0.3691]], "relaxed_in": "r²SCAN+U (U = 2.7 eV on Mo)", "starting_structure": "a calculated one from the Alexandria database"}, "values": {"is_altermagnet": false, "largest_spin_moment_within_a_sphere_μB": 1.14, "best_other_order_less_best_altermagnet_meV_per_magnetic_atom": -6.8}, "ground_state": {"method": "r²SCAN+U", "program": "dft", "energy_above_hull_meV_per_atom": 6, "magnetic_order": "antiferromagnetic"}, "notes_on_the_results": {"notes": ["In the calculated order, spins are opposed in all of the Mo–Mo pairs at 4.00 Å and in all at 4.09 Å. The real crystal's pattern can be another.", "It isn't an altermagnet, since an inversion takes one spin's atoms to the other's, which makes the two spins' bands the same at every k-point. Of the orders that were searched, the best altermagnet lies 6.8 meV per Mo higher. That compares the best order of each sort on the structure and k-points of the search's rougher runs, and so leaves out what each gains by relaxing."]}}